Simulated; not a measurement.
{"formula": "Y2B3C", "space_group": "Pmm2", "property": "Bader charges", "method": {"name": "r²SCAN, with Bader's analysis of the density", "program": "our DFT code", "known_error": "In our tests on over 100 crystals, our DFT code's and VASP's mean charges of an element differed by 0.01 e in the median, and by about 0.3 e at most, in perchlorates, where our DFT code's match a calculation with all the electrons."}, "notes": ["Sites are numbered by element in the order of the structure's list, and are given only where an element's atoms differ by 0.05 e or more.", "A Bader charge is not an oxidation state: in a salt it's usually smaller, and in an alloy it also counts how the atoms share the space.", "Our own script averages the atoms' charges, and gives any maximum of the density on a bond between two like atoms of a non-metal or metalloid to those atoms.", "Electrons between the atoms, as in an electride, count as an atom's unless the density has a maximum there."], "values": {"mean_charges_e": {"Y": 1.51, "B": -0.35, "C": -1.97}, "charges_of_unlike_sites_e": {"B1": -0.06, "B2": -0.71, "B3": -0.28}, "mean_basin_volumes_Å3": {"Y": 13.3, "B": 9.5, "C": 13.1}}, "structure": {"cell": {"a": 3.17, "b": 3.916, "c": 5.486}, "sites": [["Y", "1a", 0, 0, 0], ["Y", "1c", 0.5, 0, 0.4911], ["B", "1b", 0, 0.5, 0.3253], ["B", "1b", 0, 0.5, 0.668], ["B", "1d", 0.5, 0.5, 0.8352], ["C", "1d", 0.5, 0.5, 0.1563]], "relaxed_in": "r²SCAN", "starting_structure": "a calculated one from the Alexandria database"}, "ground_state": {"method": "r²SCAN", "program": "our DFT code", "energy_above_hull_meV_per_atom": 123, "magnetic_order": "none"}, "repeats": [{"of": "Bader's analysis", "report": ["The program critic2 divided VASP's r²SCAN density of our DFT code's structure among the atoms by Bader's method.", "Bader charges, in e, as each element's mean: Y +1.50, B −0.34 and C −1.99.", "Where an element's atoms differ, their charges by site are: B1 −0.04, B2 −0.71 and B3 −0.26."]}], "run_times": {"this_property": ["Our DFT code, r²SCAN single point with Bader charges (6 atoms, 1,296 k-points): 27 s on 4 vCPUs (Intel Xeon)."]}}